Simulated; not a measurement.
{"series": "Knocking N, kicked with any ligands of its own, off bare Mo(100), along the normal, after a modification (added N)", "what_changes": "the coverage, and with it the site", "about": "These values are gathered from the members' own records, and the series may have further members that aren't given here. A pair of members is compared in the methods that have both. The methods disagree on it if two put it in opposite orders, each by more than any stated margin, and it's otherwise too close to tell if one is within that margin. Signs are counted likewise. A percentage is null where the mean size is within the margin. Agreement between methods doesn't show that they're right.", "quantities": [{"quantity": "the least kick that takes it off, in eV", "methods_and_checks": ["Molecular dynamics in r²SCAN in VASP, on few k-points, with each threshold found to within 3%. Where surfaces are compared, each has one site, chosen for its few bonds to the host, and beside a foreign atom if any is. It needn't be the easiest site. A group's atoms all get the same velocity, and the threshold for a recoil of just one of them could be quite different. A sample was searched again in other functionals. Three thresholds in r²SCAN were checked against electron-beam damage. A threshold's largest part is the energy to free an atom, which was checked by 24 elements' cohesive energies, without zero-point or spin–orbit terms. In r²SCAN those are a mean of 0.36 eV (6%) off, and the differences between elements 0.51 eV (25%), of which 94% have the right sign. The three thresholds meet the marks that were set beforehand, but those differences miss theirs, of 20%, so a comparison between elemental solids is rough."], "members": [{"member": "2 in the cell, or 2.5 per nm²: N from atom 56, with 5 bonds to Mo", "note": "Its own record lists doubts.", "r²SCAN": 7.77}, {"member": "6 in the cell, or 7.6 per nm²: N from atom 61, with 4 bonds to Mo", "r²SCAN": 7.37}, {"member": "8 in the cell, or 10.1 per nm²: N from atom 36, with 5 bonds to Mo", "r²SCAN": 7.77}, {"member": "12 in the cell, or 15.2 per nm²: N from atom 63, with 3 bonds to Mo", "r²SCAN": 8.08}]}, {"quantity": "the frozen removal energy, in eV", "methods_and_checks": ["In VASP, on few k-points. The energy to take the kicked atoms far away with every atom frozen, theirs and the slab's, as single points on the r²SCAN structure. The slab and the free atoms are each neutral, and each the lowest that a few starting spins led to. The other methods start from r²SCAN's electronic states, and only rVV10 has long-range dispersion. Nothing relaxes, so it's more than a desorption energy. It can't be measured."], "members": [{"member": "2 in the cell, or 2.5 per nm²: N from atom 56, with 5 bonds to Mo", "note": "Its own record lists doubts.", "r²SCAN": 7.66, "r²SCAN+rVV10": 7.79, "PBEsol": 8.41, "RPBE": 7.29}, {"member": "6 in the cell, or 7.6 per nm²: N from atom 61, with 4 bonds to Mo", "r²SCAN": 7.09, "r²SCAN+rVV10": 7.21, "PBEsol": 7.91, "RPBE": 6.8}, {"member": "8 in the cell, or 10.1 per nm²: N from atom 36, with 5 bonds to Mo", "r²SCAN": 7.36, "r²SCAN+rVV10": 7.49, "PBEsol": 8.16, "RPBE": 7.03}, {"member": "12 in the cell, or 15.2 per nm²: N from atom 63, with 3 bonds to Mo", "r²SCAN": 7.8, "r²SCAN+rVV10": 7.9, "PBEsol": 8.55, "RPBE": 7.55}], "agreement": {"margin": 0.1, "all methods": {"on_each_member's_sign": {"agree": 4, "disagree": 0}, "on_each_pair's_order": {"agree": 6, "disagree": 0}}, "r²SCAN+rVV10 against r²SCAN": {"on_each_member's_sign": {"agree": 4, "disagree": 0}, "on_each_pair's_order": {"agree": 6, "disagree": 0}, "mean_difference": 0.12, "mean_absolute_difference_as_percent_of_the_mean_size": 1.6, "mean_absolute_difference_in_changes_between_members_as_percent_of_their_mean_size": 4.1}, "PBEsol against r²SCAN": {"on_each_member's_sign": {"agree": 4, "disagree": 0}, "on_each_pair's_order": {"agree": 6, "disagree": 0}, "mean_difference": 0.78, "mean_absolute_difference_as_percent_of_the_mean_size": 10.4, "mean_absolute_difference_in_changes_between_members_as_percent_of_their_mean_size": 10.7}, "RPBE against r²SCAN": {"on_each_member's_sign": {"agree": 4, "disagree": 0}, "on_each_pair's_order": {"agree": 6, "disagree": 0}, "mean_difference": -0.31, "mean_absolute_difference_as_percent_of_the_mean_size": 4.1, "mean_absolute_difference_in_changes_between_members_as_percent_of_their_mean_size": 16.5}}}]}